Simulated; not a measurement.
{"formula": "Mg2Sb", "space_group": "P4/nmm", "property": "relaxed structure and formation energy", "method": {"name": "r²SCAN", "program": "dft", "known_error": "On compounds other than oxides and halides in our tests, it missed measured formation enthalpies by 0.06 eV per atom and volumes by 1.6% on average. Its competing phases and elements may have used any of our builds. Put on one zero, their energies agreed within 0.13 meV per atom in nine of ten, but about one magnetic run in fifty ended in another state."}, "notes": ["A learned potential took the relaxation's first steps, and DFT finished it. No distortion of lower symmetry was looked for, except any that an order of spins or orbitals brings, so the crystal may be unstable against one.", "The values with spin–orbit coupling rest on a further run, with no atom moved. All the others leave it out.", "The hull is built from a list of measured and predicted phases of these elements, in the same method. Most of those were relaxed by a learned potential and then loosely by DFT, which in a few left the potential's cell as it was.", "The states at the Fermi level are averaged over about 0.1 eV.", "A label such as Mg1 counts that element's sites, in the structure's order.", "The formation energy is relative to hcp Mg and rhombohedral Sb."], "structure": {"origin_choice": 2, "cell": {"a": 4.451, "c": 7.244}, "sites": [["Mg", "2a", 0.75, 0.25, 0], ["Mg", "2c", 0.25, 0.25, 0.3308], ["Sb", "2c", 0.25, 0.25, 0.7319]], "relaxed_in": "r²SCAN", "before_relaxation": {"source": "a calculated one from the Alexandria database", "space_group": "P4/nmm", "origin_choice": 2, "cell": {"a": 4.498, "c": 7.315}, "sites": [["Mg", "2a", 0.75, 0.25, 0], ["Mg", "2c", 0.25, 0.25, 0.3305], ["Sb", "2c", 0.25, 0.25, 0.7329]]}}, "values": {"formation_energy_eV_per_atom": -0.288, "energy_above_hull_meV_per_atom": 143, "cohesive_energy_eV_per_atom": 2.28, "band_gap_eV": 0.0, "states_at_fermi_level_per_eV_per_atom": 0.37, "unenhanced_sommerfeld_coefficient_mJ_per_K2_per_mol_of_atoms": 0.88, "density_g_per_cm3": 3.94, "volume_Å3_per_atom": 23.92, "magnetic_order": "none", "formation_energy_with_spin_orbit_eV_per_atom": -0.287, "band_gap_with_spin_orbit_eV": 0.0, "states_at_fermi_level_with_spin_orbit_per_eV_per_atom": 0.38, "dimensions_of_bonding": 3, "is_polar": false, "nearest_neighbours_Å": {"Mg–Sb": 2.91}, "neighbours": {"Mg1": "4 Sb at 2.95 Å and 8 Mg (4 at 3.15 and 4 at 3.27 Å)", "Mg2": "5 Sb (1 at 2.91 and 4 at 3.18 Å) and 4 Mg at 3.27 Å", "Sb": "9 Mg (1 at 2.91, 4 at 2.95 and 4 at 3.18 Å)"}, "lowest_mixture_of_other_formulas": [{"formula": "Mg3Sb2", "space_group": "Ia-3", "share_of_atoms": 0.833, "formation_energy_eV_per_atom": -0.517, "structure_is_from": "the Materials Project"}, {"formula": "Mg", "share_of_atoms": 0.167}], "energy_above_that_mixture_meV_per_atom": 143}, "notes_on_the_results": {"notes": ["Another structure of this formula, one built by analogy in space group I4/mmm, lies 67 meV per atom below the crystal. That structure has a formation energy of −0.355 eV per atom and 23.3 Å³ per atom, and is listed with 6 atoms in its primitive cell. On its own mesh of k-points, that structure's gap is zero in r²SCAN.", "The Mg₃Sb₂ in the mixture lies 21 meV per atom below its usual form, which is in space group P-3m1 (COD 1539534).", "No moments survive from a start with parallel spins."]}, "run_times": {"relaxation_and_ground_state": ["The learned potential PET-MAD, first guess at the structure, which DFT may not use (6 atoms): 12 s on 4 vCPUs (AMD EPYC).", "r²SCAN single point, 4 runs (6 atoms): from 8 s (216 k-points, light settings) to 16 s (640 k-points) on 4 vCPUs (Intel Xeon), summing to 47 s.", "r²SCAN relaxation (6 atoms, 294 k-points, 5 steps): 12 s on 4 vCPUs (Intel Xeon).", "r²SCAN relaxation (6 atoms, 640 k-points, 4 steps): 12 s on 16 vCPUs (Intel Xeon).", "r²SCAN single point with band energies (6 atoms, 300 k-points, bands at 160 k-points): 19 s on 4 vCPUs (Intel Xeon).", "r²SCAN single point with density of states (6 atoms, 128 k-points, 1,024-point k-mesh for the density of states): 15 s on 4 vCPUs (Intel Xeon).", "r²SCAN+SOC single point with density of states (6 atoms, 128 k-points, 1,024-point k-mesh for the density of states): 7 s on 16 vCPUs (AMD EPYC).", "Together these used 12 vCPU-minutes."]}}